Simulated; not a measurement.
{"formula": "K2NaP", "space_group": "P6_3/mmc", "property": "Bader charges", "method": {"name": "r²SCAN+rVV10, with Bader's analysis of the density", "program": "our DFT code", "known_error": "In our tests on over 100 crystals, our DFT code's and VASP's mean charges of an element differed by 0.01 e in the median, and by about 0.3 e at most, in perchlorates, where our DFT code's match a calculation with all the electrons."}, "notes": ["A Bader charge is not an oxidation state: in a salt it's usually smaller, and in an alloy it also counts how the atoms share the space.", "Our own script averages the atoms' charges, and gives any maximum of the density on a bond between two like atoms of a non-metal or metalloid to those atoms."], "caution": "The crystal's structure or ground state is in some doubt; see the notes after the results.", "values": {"mean_charges_e": {"K": 0.7, "Na": 0.75, "P": -2.15}, "mean_basin_volumes_Å3": {"K": 24.1, "Na": 13.1, "P": 57.8}}, "structure": {"cell": {"a": 5.183, "c": 10.233}, "sites": [["K", "4f", "1/3", "2/3", 0.5853], ["Na", "2b", 0, 0, 0.25], ["P", "2c", "1/3", "2/3", 0.25]], "relaxed_in": "r²SCAN+rVV10", "starting_structure": "a calculated one, made by putting other elements into a structure from the Materials Project or the Crystallography Open Database and relaxing it with the learned potential PET-OMat"}, "ground_state": {"method": "r²SCAN+rVV10", "program": "our DFT code", "energy_above_hull_meV_per_atom": 0, "magnetic_order": "none"}, "notes_on_the_results": {"notes": ["The remaining notes are on the crystal's structure and ground state.", "At its size, the gap in r²SCAN+rVV10 is typically 20 to 40% too narrow, by our tests, and can be under half the real one."]}, "run_times": {"this_property": ["Our DFT code, r²SCAN+rVV10 single point with Bader charges (8 atoms, 196 k-points): 17 s on 4 vCPUs (Intel Xeon)."]}}